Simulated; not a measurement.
{"series": "Capture at the levels of Mg_C–Sn_C in diamond", "what_changes": "the charge", "about": "These values are gathered from the members' own records, and the series may have further members that aren't given here. A pair of members is compared in the methods that have both. The methods disagree on it if two put it in opposite orders, each by more than any stated margin, and it's otherwise too close to tell if one is within that margin. Signs are counted likewise. A percentage is null where the mean size is within the margin. Agreement between methods doesn't show that they're right.", "quantities": [{"quantity": "the level above the valence band, in eV", "methods_and_checks": ["DFT, in supercells of 120 to 224 sites, with the screened hybrid HSE06, r²SCAN with 1/ε∞ of exact exchange (DD-r²SCAN), the middle-range hybrid HISS and plain r²SCAN. Each has its own band edges and its own curves, along the line between the two charges' minima. A small v is a vacancy. HSE06's levels passed their lab check, missing 55 measured ones, mostly in Si, Ge and GaN, by 0.13 eV on average (10% of the gap), while HISS's and r²SCAN's failed it. HSE06's differences within a host missed by 0.14 eV, nearly their own mean size, its only three in oxides were about 0.4 eV too shallow, and no gate oxide or silicon nitride was checked."], "members": [{"member": "(+2/+1)", "note": "Its own record has further notes. In Mg_C–Sn_C(+2), Mg has left its site. In Mg_C–Sn_C(+1), Mg has left its site. It's outside the gap in r²SCAN.", "HSE06": 0.06, "DD-r²SCAN": 0.19, "HISS": 0.24, "r²SCAN": -0.25}, {"member": "(+1/0)", "note": "Its own record has further notes. In Mg_C–Sn_C(+1), Mg has left its site. In Mg_C–Sn_C(0), Mg has left its site.", "HSE06": 0.77, "DD-r²SCAN": 0.89, "HISS": 0.9, "r²SCAN": 0.52}, {"member": "(0/-1)", "note": "Its own record has further notes. In Mg_C–Sn_C(0), Mg has left its site. In Mg_C–Sn_C(-1), Mg has left its site.", "HSE06": 4.78, "DD-r²SCAN": 4.79, "HISS": 5.2, "r²SCAN": 4.09}], "agreement": {"margin": 0.03, "all methods": {"on_each_member's_sign": {"agree": 2}, "on_each_pair's_order": {"agree": 3, "disagree": 0}}, "DD-r²SCAN against HSE06": {"on_each_member's_sign": {"agree": 3, "disagree": 0}, "on_each_pair's_order": {"agree": 3, "disagree": 0}, "mean_difference": 0.0867, "mean_absolute_difference_as_percent_of_the_mean_size": 4.6, "mean_absolute_difference_in_changes_between_members_as_percent_of_their_mean_size": 2.5}, "HISS against HSE06": {"on_each_member's_sign": {"agree": 3, "disagree": 0}, "on_each_pair's_order": {"agree": 3, "disagree": 0}, "mean_difference": 0.243, "mean_absolute_difference_as_percent_of_the_mean_size": 13.0, "mean_absolute_difference_in_changes_between_members_as_percent_of_their_mean_size": 6.1}, "r²SCAN against HSE06": {"on_each_member's_sign": {"agree": 2}, "on_each_pair's_order": {"agree": 3, "disagree": 0}, "mean_difference": -0.417, "mean_absolute_difference_as_percent_of_the_mean_size": 22.3, "mean_absolute_difference_in_changes_between_members_as_percent_of_their_mean_size": 9.3}}}, {"quantity": "the mean of the two charges' relaxation energies, in eV", "methods_and_checks": ["DFT, in supercells of 120 to 224 sites, with the screened hybrid HSE06, r²SCAN with 1/ε∞ of exact exchange (DD-r²SCAN), the middle-range hybrid HISS and plain r²SCAN. Each has its own band edges and its own curves, along the line between the two charges' minima. A small v is a vacancy. These missed their lab check: 20 in HSE06, mostly in GaN, were too large by 0.17 eV on average (53% of their mean), as an offset and not a factor, though changes within a host were good to 28%."], "members": [{"member": "(+2/+1)", "note": "Its own record has further notes. In Mg_C–Sn_C(+2), Mg has left its site. In Mg_C–Sn_C(+1), Mg has left its site. r²SCAN's rests on an extended curve.", "HSE06": 0.09, "DD-r²SCAN": 0.09, "HISS": 0.11, "r²SCAN": 0.05}, {"member": "(+1/0)", "note": "Its own record has further notes. In Mg_C–Sn_C(+1), Mg has left its site. In Mg_C–Sn_C(0), Mg has left its site. r²SCAN's rests on an extended curve.", "HSE06": 0.08, "DD-r²SCAN": 0.09, "HISS": 0.11, "r²SCAN": 0.04}, {"member": "(0/-1)", "note": "Its own record has further notes. In Mg_C–Sn_C(0), Mg has left its site. In Mg_C–Sn_C(-1), Mg has left its site. HSE06's, DD-r²SCAN's and r²SCAN's rest on an extended curve.", "HSE06": 1.49, "DD-r²SCAN": 1.54, "HISS": 1.42, "r²SCAN": 1.31}], "agreement": {"margin": 0.03, "all methods": {"on_each_member's_sign": {"agree": 3, "disagree": 0}, "on_each_pair's_order": {"agree": 2, "disagree": 0}}, "DD-r²SCAN against HSE06": {"on_each_member's_sign": {"agree": 3, "disagree": 0}, "on_each_pair's_order": {"agree": 2, "disagree": 0}, "mean_difference": 0.02, "mean_absolute_difference_as_percent_of_the_mean_size": 3.6, "mean_absolute_difference_in_changes_between_members_as_percent_of_their_mean_size": 3.5}, "HISS against HSE06": {"on_each_member's_sign": {"agree": 3, "disagree": 0}, "on_each_pair's_order": {"agree": 2, "disagree": 0}, "mean_difference": -0.00667, "mean_absolute_difference_as_percent_of_the_mean_size": 7.2, "mean_absolute_difference_in_changes_between_members_as_percent_of_their_mean_size": 7.1}, "r²SCAN against HSE06": {"on_each_member's_sign": {"agree": 3, "disagree": 0}, "on_each_pair's_order": {"agree": 2, "disagree": 0}, "mean_difference": -0.0867, "mean_absolute_difference_as_percent_of_the_mean_size": 15.7, "mean_absolute_difference_in_changes_between_members_as_percent_of_their_mean_size": 9.9}}}, {"quantity": "the classical barrier to capturing a hole, in eV, where the level is in the gap and the curves give one under 2.5", "methods_and_checks": ["DFT, in supercells of 120 to 224 sites, with the screened hybrid HSE06, r²SCAN with 1/ε∞ of exact exchange (DD-r²SCAN), the middle-range hybrid HISS and plain r²SCAN. Each has its own band edges and its own curves, along the line between the two charges' minima. A small v is a vacancy. These missed their lab check: half of 16 in HSE06 were 0.12 to 2.3 eV where the measured activation energy is under 0.09, so a high one doesn't show that the real capture is slow."], "members": [{"member": "(+2/+1)", "note": "Its own record has further notes. In Mg_C–Sn_C(+2), Mg has left its site. In Mg_C–Sn_C(+1), Mg has left its site.", "HSE06": 0.0, "DD-r²SCAN": 0.04, "HISS": 0.06}, {"member": "(+1/0)", "note": "Its own record has further notes. In Mg_C–Sn_C(+1), Mg has left its site. In Mg_C–Sn_C(0), Mg has left its site. HSE06's, DD-r²SCAN's, HISS's and r²SCAN's rest on an extended curve."}, {"member": "(0/-1)", "note": "Its own record has further notes. In Mg_C–Sn_C(0), Mg has left its site. In Mg_C–Sn_C(-1), Mg has left its site. HSE06's is over 2.5."}]}]}